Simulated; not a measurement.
{"formula": "Ba4Al3Ge5", "space_group": "P-6m2", "property": "Bader charges", "method": {"name": "r²SCAN, with Bader's analysis of the density", "program": "our DFT code", "known_error": "In our tests on over 100 crystals, our DFT code's and VASP's mean charges of an element differed by 0.01 e in the median, and by about 0.3 e at most, in perchlorates, where our DFT code's match a calculation with all the electrons."}, "notes": ["Sites are numbered by element in the order of the structure's list, and are given only where an element's atoms differ by 0.05 e or more.", "A Bader charge is not an oxidation state: in a salt it's usually smaller, and in an alloy it also counts how the atoms share the space.", "Our own script averages the atoms' charges, and gives any maximum of the density on a bond between two like atoms of a non-metal or metalloid to those atoms.", "Electrons between the atoms, as in an electride, count as an atom's unless the density has a maximum there."], "values": {"mean_charges_e": {"Ba": 1.17, "Al": 1.04, "Ge": -1.56}, "charges_of_unlike_sites_e": {"Ge1": -0.64, "Ge2": -2.18, "Ge3": -0.65, "Ge4": -2.17}, "mean_basin_volumes_Å3": {"Ba": 29.4, "Al": 17.1, "Ge": 34.2}}, "structure": {"cell": {"a": 4.37, "c": 20.544}, "sites": [["Ba", "2g", 0, 0, 0.1263], ["Ba", "2g", 0, 0, 0.3812], ["Al", "1c", "1/3", "2/3", 0], ["Al", "2i", "2/3", "1/3", 0.2513], ["Ge", "1d", "1/3", "2/3", 0.5], ["Ge", "1e", "2/3", "1/3", 0], ["Ge", "1f", "2/3", "1/3", 0.5], ["Ge", "2h", "1/3", "2/3", 0.2533]], "relaxed_in": "r²SCAN", "starting_structure": "a calculated one, made by putting other elements into a structure from the Materials Project or the Crystallography Open Database and relaxing it with the learned potential PET-OMat"}, "ground_state": {"method": "r²SCAN", "program": "our DFT code", "energy_above_hull_meV_per_atom": 34, "magnetic_order": "none"}, "run_times": {"this_property": ["Our DFT code, r²SCAN single point with Bader charges (12 atoms, 363 k-points): 39 s on 4 vCPUs (AMD EPYC)."]}}